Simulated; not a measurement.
{"formula": "Sc3InO", "space_group": "Imma", "property": "plasma frequency and Fermi velocity", "method": {"name": "r²SCAN", "program": "The DFT code and BoltzTraP2 26.3.1", "known_error": "In our tests on 28 metals, its plasma frequencies missed the measured ones by 13% in the median and were mostly too high, most of all in the magnets Fe and FeSn, at 1.7 and 2.6 times the measured."}, "notes": ["BoltzTraP2 interpolated the bands from 1331 irreducible k-points. The sums over the Fermi surface are at 300 K, without spin–orbit coupling. The plasma frequency is Drude's, unscreened. All electrons are taken to have one mean free path λ, which isn't calculated. Correlations that make electrons heavier are left out."], "structure": {"cell": {"a": 4.383, "b": 4.397, "c": 18.599}, "sites": [["Sc", "4e", 0, 0.25, 0.055], ["Sc", "4e", 0, 0.25, 0.5706], ["Sc", "4e", 0, 0.25, 0.8117], ["In", "4e", 0, 0.25, 0.3163], ["O", "4e", 0, 0.25, 0.9341]], "relaxed_in": "r²SCAN", "starting_structure": "a calculated one from the Alexandria database"}, "values": {"plasma_frequency_eV": 2.02, "rms_fermi_velocity_1e5_m_per_s": 2.49, "resistivity_times_mean_free_path_1e-16_ohm_m2": 32.0, "lowest_plasma_frequency_eV": 1.61, "highest_plasma_frequency_eV": 2.27, "resistivity_times_mean_free_path_along_best_axis_1e-16_ohm_m2": 27.0, "resistivity_times_mean_free_path_along_worst_axis_1e-16_ohm_m2": 47.1}, "ground_state": {"method": "r²SCAN", "program": "dft", "energy_above_hull_meV_per_atom": 63, "magnetic_order": "none"}, "notes_on_the_results": {"notes": ["The plasma frequency is 2.27 eV along a, 2.11 along b and 1.61 along c, with a root mean square of 2.02. On their own k-mesh, these sums have 0.45 states per eV and atom at the Fermi level.", "The resistivity times λ is 27.0 × 10⁻¹⁶ Ω m² along a, 28.2 along b and 47.1 along c, with a harmonic mean of 32.0.", "The remaining notes are on the crystal's structure and ground state.", "The crystal lies 63 meV per atom above another structure of this formula, one from OQMD in space group Pm-3m."]}, "run_times": {"this_property": ["r²SCAN single point with band energies, 7 runs (10 atoms, 243 k-points): from 9 s (bands at 192 k-points) to 33 s (bands at 1,331 k-points) on 16 vCPUs (AMD EPYC), summing to 1.9 min.", "BoltzTraP2, band interpolation and Boltzmann transport, 4 runs (10 atoms, 8 bands): from 3 s (82 irreducible k-points) to 8 s (1,331 irreducible k-points) on 4 vCPUs (Intel Xeon), summing to 18 s.", "Together these used 31 vCPU-minutes."]}}